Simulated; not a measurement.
{"material": "amorphous Nd₂Ti₂O₇ on monolayer WSe₂", "family": "amorphous insulators on monolayer channels", "design": {"channel": "WSe2", "host": "Ti", "guest": "Nd", "share": 0.5, "nitrogen": 0}, "what": "one periodic stack of amorphous Nd₂Ti₂O₇ and monolayer WSe₂, with two interfaces", "formula": "Nd22Ti22W12H8O81Se24", "method": "A stack is periodic, with one perfect trigonal prismatic sheet of 12 formula units between the two faces of a film of the insulator. The film was melted and quenched alone by the learned potential PET-MAD, with every mass set to 25 u, and four hydrogens on each face, which extra anions balance (two H₂O in an oxide). Restraints kept it within 21 Å, the anions apart, and each hydrogen on an anion near its face. That potential, with D3's dispersion, laid the sheet on the film and set the stack's height. Then r²SCAN+rVV10 relaxed its atoms for up to about eight steps at Γ, and r²SCAN at one other k-point lined up the sheet and the film's middle by the potentials at their atoms. The insulator's edges are medians over 6 cells of the glass alone, which PET-MAD quenched and r²SCAN relaxed. They are from PBE0 with 1/ε∞ of exact exchange, in one snapshot of PET-MAD's zero-point and 300 K vibrations. The sheet is cut from the 2H crystal, as r²SCAN+rVV10 relaxes that. Its edges are the free sheet's in HSE06, each moved as spin–orbit coupling moves r²SCAN's. The code is our DFT code, but for the crystal, the spin–orbit shifts and the glass's ε∞, which are VASP's.", "check_against_measurements": {"summary": "This method failed its check, against 20 barriers for holes by photoemission on MoS₂ and WS₂ of one or more layers. A change of insulator was 1.31 eV off (root mean square), where 0.5 was allowed and predicting no change gives 1.28. The values were 1.0 eV off, and the worst, one each of TiO₂ and ZnO, 2.5 eV. Three changes of channel on silica were 0.95 eV off, against 0.57. Six conduction edges by internal photoemission were from 0.4 eV too low to 1.4 eV too high. These figures are from before hydrogen was tethered to the anions in the melt. The channel's gap, which the barrier for electrons subtracts, is unchecked, as are the density, the permittivity and the bonds.", "properties": {}}, "known_limit": "Where our DFT code holds a lanthanide's 4f shell in the core, it uses pslibrary's PAW files with an added f projector. That projector was set by agreement with VASP, so a repeat in VASP isn't wholly independent.", "caveats": ["The barriers rest on the dipoles of the film's faces, which the potential and the assumed amount of hydrogen set, and the standard errors leave that out. The potential feels no long-range field, and nothing keeps a film unpolarised. So a stack's barriers are for the film's middle, between faces whose own can differ by 2 eV. An insulator that is grown on a sheet may meet it quite differently, and its screening of the sheet's gap isn't included.", "A stack has a gap if r²SCAN gives it over 0.3 eV at its one k-point. The others are averaged in, and the mean is unsound if they are the majority.", "The learned potential treated Nd as La. DFT has Nd with its 4f shell in the core, so the edges leave out any 4f levels.", "By our own rule, a cell is partly crystallised if its cations' strongest Bragg peak is over half a perfect crystal's. Glassy ones have 0.15 to 0.4 of it, and some lie between.", "The hybrid's gaps of these glasses can miss those of real films by about 2 eV either way. Silica's is 9.9 eV against a measured 8.9 (Afanas'ev and Stesmans, 2000).", "The quick quench leaves defects in some films, such as molecules of water, or silicon with under four anions."], "this_stack": {"electron_barrier_ev": 1.668, "hole_barrier_ev": 1.766, "r2scan_gap_at_one_k_point_ev": 2.148}, "mean_of_all_stacks": {"electron_barrier_ev": 1.732, "hole_barrier_ev": 1.704, "percent_with_a_gap": 100.0}, "partly_crystallised": false, "strongest_bragg_peak_of_the_cations": 0.208, "closest_pair_across_without_hydrogen": {"atoms": "Se–O", "angstrom": 3.2}, "hydrogens_on_no_anion": 0, "oxygens_with_two_or_more_hydrogens": 1, "quench_ps": 15.6, "structure_from_learned_potential": {"lattice_angstrom": [[11.424, 0.0, 0.0], [-5.712, 9.894, 0.0], [0.0, 0.0, 26.493]], "sites_fractional": [["W", 0.1475, 0.6668, 0.0597], ["Se", 0.8147, 0.3338, 0.9967], ["Se", 0.817, 0.3351, 0.1226], ["W", 0.3158, 0.0022, 0.0603], ["Se", 0.9818, 0.6671, 0.9966], ["Se", 0.9819, 0.6672, 0.1227], ["W", 0.1477, 0.1677, 0.059], ["Se", 0.8153, 0.8343, 0.9966], ["Se", 0.8153, 0.8347, 0.1223], ["W", 0.314, 0.5014, 0.0588], ["Se", 0.9812, 0.1669, 0.9962], ["Se", 0.983, 0.1684, 0.122], ["W", 0.4828, 0.8362, 0.0604], ["Se", 0.1477, 0.5015, 0.9959], ["Se", 0.1486, 0.5006, 0.1221], ["W", 0.4849, 0.3358, 0.0592], ["Se", 0.1472, 0.9998, 0.9978], ["Se", 0.1475, 0.0011, 0.1218], ["W", 0.6498, 0.6673, 0.0597], ["Se", 0.3161, 0.3339, 0.9965], ["Se", 0.3166, 0.3361, 0.1204], ["W", 0.8151, 0.0015, 0.0595], ["Se", 0.4823, 0.669, 0.9984], ["Se", 0.4815, 0.667, 0.1222], ["W", 0.6498, 0.1681, 0.0602], ["Se", 0.315, 0.8356, 0.9984], ["Se", 0.3145, 0.8342, 0.1227], ["W", 0.8158, 0.5011, 0.0596], ["Se", 0.4846, 0.1684, 0.9978], ["Se", 0.4825, 0.169, 0.1227], ["W", 0.9807, 0.8323, 0.0596], ["Se", 0.6503, 0.5018, 0.9964], ["Se", 0.6493, 0.5011, 0.1226], ["W", 0.9821, 0.3344, 0.059], ["Se", 0.6484, 0.0017, 0.9972], ["Se", 0.6498, 0.0016, 0.1231], ["O", 0.2523, 0.0306, 0.4278], ["O", 0.2515, 0.3368, 0.3184], ["O", 0.0587, 0.7017, 0.7396], ["O", 0.0902, 0.8976, 0.663], ["Nd", 0.7066, 0.5141, 0.6257], ["O", 0.5912, 0.547, 0.758], ["O", 0.2312, 0.1514, 0.7093], ["O", 0.9822, 0.0255, 0.5063], ["Nd", 0.7579, 0.9779, 0.4811], ["Nd", 0.3419, 0.2972, 0.8577], ["Ti", 0.6068, 0.8254, 0.5926], ["O", 0.2327, 0.6541, 0.5327], ["Nd", 0.863, 0.4224, 0.7452], ["Ti", 0.8543, 0.663, 0.5135], ["O", 0.3261, 0.378, 0.7707], ["O", 0.904, 0.7126, 0.5776], ["O", 0.3982, 0.9529, 0.3831], ["O", 0.7503, 0.9823, 0.5664], ["O", 0.1132, 0.194, 0.8405], ["O", 0.6683, 0.3806, 0.7864], ["O", 0.3375, 0.888, 0.4902], ["O", 0.8384, 0.6795, 0.6871], ["O", 0.7875, 0.2021, 0.7168], ["O", 0.9226, 0.522, 0.6558], ["O", 0.8739, 0.2257, 0.4736], ["Ti", 0.7183, 0.4461, 0.3742], ["Ti", 0.3547, 0.4911, 0.6493], ["O", 0.1792, 0.3848, 0.6805], ["O", 0.7467, 0.3518, 0.5761], ["Ti", 0.7103, 0.0549, 0.7587], ["O", 0.2353, 0.2024, 0.4849], ["Nd", 0.7175, 0.7791, 0.7299], ["Ti", 0.7015, 0.5436, 0.8124], ["O", 0.3076, 0.6089, 0.2924], ["O", 0.6525, 0.3325, 0.6766], ["O", 0.1409, 0.1883, 0.5876], ["Nd", 0.4724, 0.302, 0.7311], ["O", 0.0472, 0.2097, 0.4067], ["Nd", 0.152, 0.6859, 0.4512], ["O", 0.4714, 0.1812, 0.4951], ["Ti", 0.1298, 0.0108, 0.489], ["Ti", 0.3569, 0.5981, 0.5447], ["O", 0.0708, 0.8005, 0.3787], ["O", 0.5406, 0.7523, 0.5226], ["Nd", 0.5599, 0.7124, 0.8799], ["Ti", 0.5904, 0.9672, 0.3819], ["Nd", 0.0221, 0.5145, 0.5832], ["O", 0.9321, 0.5571, 0.5009], ["Nd", 0.3099, 0.8883, 0.5807], ["O", 0.3585, 0.4803, 0.5011], ["O", 0.3891, 0.1785, 0.8033], ["O", 0.069, 0.9343, 0.7785], ["O", 0.9069, 0.9309, 0.3881], ["O", 0.0566, 0.4062, 0.3517], ["Nd", 0.369, 0.2321, 0.5677], ["O", 0.6796, 0.3915, 0.31], ["O", 0.002, 0.825, 0.8793], ["O", 0.3529, 0.5295, 0.8478], ["Nd", 0.3214, 0.2699, 0.4015], ["O", 0.7304, 0.9458, 0.8829], ["O", 0.7863, 0.6288, 0.3847], ["O", 0.6187, 0.0637, 0.8117], ["Ti", 0.4202, 0.0348, 0.4536], ["O", 0.4371, 0.6108, 0.7008], ["O", 0.529, 0.8849, 0.3202], ["Ti", 0.1784, 0.1799, 0.2869], ["O", 0.8285, 0.3911, 0.4055], ["O", 0.5993, 0.0721, 0.4439], ["O", 0.1706, 0.7736, 0.8312], ["Ti", 0.3473, 0.7708, 0.3209], ["O", 0.5562, 0.7351, 0.7965], ["Ti", 0.9332, 0.0882, 0.3612], ["O", 0.0254, 0.8128, 0.4716], ["O", 0.8467, 0.0178, 0.7744], ["O", 0.8183, 0.7423, 0.8071], ["O", 0.316, 0.0821, 0.8942], ["O", 0.175, 0.7171, 0.6387], ["O", 0.5997, 0.9202, 0.7171], ["O", 0.0902, 0.4537, 0.4521], ["Ti", 0.2332, 0.9393, 0.3568], ["O", 0.7902, 0.7613, 0.4686], ["Nd", 0.3898, 0.9887, 0.8281], ["O", 0.4595, 0.634, 0.6042], ["O", 0.5982, 0.8381, 0.4156], ["O", 0.2261, 0.1786, 0.2225], ["Ti", 0.0107, 0.706, 0.6768], ["O", 0.441, 0.3969, 0.6398], ["Nd", 0.0828, 0.2369, 0.7552], ["O", 0.7797, 0.0946, 0.3712], ["Ti", 0.1823, 0.9846, 0.7234], ["O", 0.2479, 0.8494, 0.3018], ["O", 0.331, 0.9631, 0.7333], ["O", 0.9393, 0.4904, 0.2809], ["Nd", 0.1634, 0.5647, 0.8406], ["O", 0.9539, 0.2852, 0.592], ["O", 0.2866, 0.6274, 0.7693], ["O", 0.8983, 0.5707, 0.82], ["O", 0.3955, 0.7882, 0.8828], ["Nd", 0.7121, 0.3209, 0.4917], ["O", 0.5014, 0.8902, 0.6187], ["Ti", 0.0705, 0.2604, 0.6314], ["Nd", 0.5574, 0.612, 0.4505], ["O", 0.5917, 0.5138, 0.865], ["Ti", 0.915, 0.7886, 0.4115], ["O", 0.7184, 0.7965, 0.6332], ["O", 0.2377, 0.0932, 0.3313], ["O", 0.6785, 0.525, 0.5177], ["O", 0.0238, 0.391, 0.7882], ["O", 0.2234, 0.4558, 0.5884], ["Ti", 0.0098, 0.7512, 0.81], ["Nd", 0.0951, 0.284, 0.5103], ["O", 0.3641, 0.4929, 0.3946], ["Nd", 0.9527, 0.9474, 0.6045], ["O", 0.9683, 0.1099, 0.6663], ["Ti", 0.4108, 0.5658, 0.7767], ["O", 0.9975, 0.1039, 0.2972], ["O", 0.2703, 0.6697, 0.3787], ["Nd", 0.9389, 0.9816, 0.8501], ["O", 0.4469, 0.1108, 0.6061], ["Nd", 0.6756, 0.1704, 0.6335], ["Nd", 0.3599, 0.783, 0.7043], ["Ti", 0.2442, 0.4975, 0.3479], ["O", 0.1863, 0.9938, 0.5495], ["Ti", 0.9596, 0.3342, 0.4132], ["O", 0.5651, 0.3814, 0.4106], ["H", 0.7628, 0.4206, 0.2901], ["H", 0.2833, 0.2498, 0.1993], ["H", 0.9821, 0.4567, 0.3044], ["H", 0.0062, 0.5833, 0.2747], ["H", 0.3735, 0.8056, 0.9161], ["H", 0.6947, 0.9957, 0.8645], ["H", 0.0892, 0.8577, 0.8949], ["H", 0.3103, 0.0582, 0.9292]]}, "structure_after_r2scan": {"lattice_angstrom": [[11.424, 0.0, 0.0], [-5.712, 9.894, 0.0], [0.0, 0.0, 26.493]], "sites_fractional": [["W", 0.1263, 0.6865, 0.0582], ["Se", 0.7932, 0.3536, 0.9951], ["Se", 0.7946, 0.354, 0.1213], ["W", 0.2932, 0.0214, 0.0583], ["Se", 0.9599, 0.6866, 0.995], ["Se", 0.9605, 0.6869, 0.1214], ["W", 0.1262, 0.1863, 0.0578], ["Se", 0.794, 0.853, 0.9953], ["Se", 0.794, 0.8539, 0.1214], ["W", 0.2922, 0.5197, 0.0576], ["Se", 0.9592, 0.1861, 0.9947], ["Se", 0.9602, 0.1868, 0.121], ["W", 0.4609, 0.8556, 0.0584], ["Se", 0.126, 0.5205, 0.9944], ["Se", 0.1268, 0.5199, 0.121], ["W", 0.4611, 0.3546, 0.0582], ["Se", 0.1255, 0.0196, 0.995], ["Se", 0.1264, 0.0207, 0.1214], ["W", 0.6277, 0.6867, 0.0587], ["Se", 0.2938, 0.3529, 0.9944], ["Se", 0.2927, 0.3543, 0.1203], ["W", 0.7929, 0.02, 0.058], ["Se", 0.4606, 0.688, 0.9964], ["Se", 0.4592, 0.6867, 0.121], ["W", 0.6276, 0.1868, 0.0586], ["Se", 0.293, 0.8542, 0.9956], ["Se", 0.2932, 0.8543, 0.1213], ["W", 0.7938, 0.5205, 0.0583], ["Se", 0.4628, 0.1886, 0.9958], ["Se", 0.4603, 0.1875, 0.1214], ["W", 0.9605, 0.8532, 0.0583], ["Se", 0.6277, 0.5208, 0.995], ["Se", 0.6272, 0.5203, 0.1216], ["W", 0.9604, 0.3536, 0.0578], ["Se", 0.627, 0.0209, 0.9948], ["Se", 0.6273, 0.0203, 0.1217], ["O", 0.2684, 0.0318, 0.4296], ["O", 0.2762, 0.339, 0.3274], ["O", 0.049, 0.6695, 0.7387], ["O", 0.1068, 0.8929, 0.6599], ["Nd", 0.7145, 0.5188, 0.6229], ["O", 0.5957, 0.5297, 0.758], ["O", 0.2482, 0.1467, 0.707], ["O", 0.9929, 0.0279, 0.5057], ["Nd", 0.7788, 0.9898, 0.4839], ["Nd", 0.3293, 0.2704, 0.8518], ["Ti", 0.6104, 0.831, 0.5948], ["O", 0.2275, 0.6557, 0.5348], ["Nd", 0.8548, 0.4063, 0.7383], ["Ti", 0.8587, 0.6628, 0.5106], ["O", 0.3269, 0.3618, 0.7717], ["O", 0.9041, 0.7142, 0.5744], ["O", 0.4109, 0.9472, 0.3887], ["O", 0.7653, 0.9739, 0.568], ["O", 0.105, 0.1655, 0.8349], ["O", 0.673, 0.3668, 0.787], ["O", 0.343, 0.8917, 0.4965], ["O", 0.8503, 0.6882, 0.6818], ["O", 0.7634, 0.1812, 0.7104], ["O", 0.9213, 0.5156, 0.6531], ["O", 0.8859, 0.2297, 0.4775], ["Ti", 0.7382, 0.4451, 0.3703], ["Ti", 0.3585, 0.4901, 0.6492], ["O", 0.1913, 0.372, 0.6798], ["O", 0.7512, 0.357, 0.572], ["Ti", 0.7065, 0.0339, 0.7525], ["O", 0.2482, 0.2044, 0.4838], ["Nd", 0.7095, 0.755, 0.7273], ["Ti", 0.7008, 0.5269, 0.8125], ["O", 0.3267, 0.6056, 0.3019], ["O", 0.6562, 0.3405, 0.6759], ["O", 0.1437, 0.1857, 0.5864], ["Nd", 0.4802, 0.2995, 0.7314], ["O", 0.0535, 0.2087, 0.4124], ["Nd", 0.1597, 0.6904, 0.4558], ["O", 0.4812, 0.1883, 0.4951], ["Ti", 0.1393, 0.0118, 0.4895], ["Ti", 0.347, 0.5992, 0.5504], ["O", 0.0891, 0.8009, 0.3814], ["O", 0.5382, 0.7412, 0.5307], ["Nd", 0.5413, 0.6881, 0.8795], ["Ti", 0.6035, 0.9646, 0.3883], ["Nd", 0.017, 0.5045, 0.5809], ["O", 0.9375, 0.5567, 0.4988], ["Nd", 0.3103, 0.8943, 0.5859], ["O", 0.3609, 0.4784, 0.5096], ["O", 0.3946, 0.163, 0.7993], ["O", 0.0759, 0.9173, 0.7727], ["O", 0.9287, 0.9346, 0.3854], ["O", 0.0741, 0.4055, 0.3563], ["Nd", 0.3716, 0.235, 0.5662], ["O", 0.6623, 0.3787, 0.3087], ["O", 0.0144, 0.8228, 0.8745], ["O", 0.3323, 0.5137, 0.8469], ["Nd", 0.353, 0.2715, 0.4044], ["O", 0.7294, 0.9115, 0.8815], ["O", 0.8084, 0.6267, 0.3822], ["O", 0.6142, 0.0343, 0.8062], ["Ti", 0.4325, 0.0347, 0.4583], ["O", 0.4511, 0.5931, 0.7028], ["O", 0.5442, 0.8782, 0.3274], ["Ti", 0.2042, 0.1897, 0.2916], ["O", 0.8419, 0.3875, 0.4053], ["O", 0.6135, 0.0735, 0.4493], ["O", 0.1775, 0.7589, 0.8285], ["Ti", 0.3624, 0.7672, 0.3287], ["O", 0.5547, 0.7121, 0.7978], ["Ti", 0.9501, 0.094, 0.3633], ["O", 0.0345, 0.8135, 0.4718], ["O", 0.846, 0.9967, 0.7664], ["O", 0.8249, 0.7221, 0.8033], ["O", 0.3009, 0.0548, 0.8893], ["O", 0.1786, 0.7076, 0.6382], ["O", 0.5996, 0.8888, 0.7137], ["O", 0.1041, 0.4594, 0.4566], ["Ti", 0.2506, 0.9405, 0.3605], ["O", 0.7998, 0.7635, 0.4658], ["Nd", 0.3917, 0.9706, 0.8234], ["O", 0.4195, 0.6603, 0.6161], ["O", 0.6104, 0.8388, 0.4249], ["O", 0.2598, 0.2058, 0.226], ["Ti", 0.0183, 0.6973, 0.6758], ["O", 0.4581, 0.4165, 0.6273], ["Nd", 0.0874, 0.2133, 0.75], ["O", 0.7909, 0.0887, 0.3756], ["Ti", 0.1979, 0.9776, 0.7208], ["O", 0.2672, 0.8474, 0.3064], ["O", 0.3347, 0.9365, 0.7311], ["O", 0.9377, 0.4992, 0.3002], ["Nd", 0.1407, 0.5387, 0.826], ["O", 0.9503, 0.2794, 0.5933], ["O", 0.289, 0.6158, 0.7628], ["O", 0.9112, 0.5517, 0.8192], ["O", 0.4273, 0.815, 0.8842], ["Nd", 0.7185, 0.3273, 0.4877], ["O", 0.5209, 0.9224, 0.6157], ["Ti", 0.0717, 0.2553, 0.6302], ["Nd", 0.5591, 0.6173, 0.4623], ["O", 0.5818, 0.4978, 0.863], ["Ti", 0.9259, 0.7877, 0.4107], ["O", 0.7061, 0.7755, 0.6325], ["O", 0.2628, 0.0988, 0.3342], ["O", 0.6799, 0.5263, 0.5136], ["O", 0.0159, 0.3647, 0.7742], ["O", 0.2125, 0.448, 0.588], ["Ti", 0.0141, 0.734, 0.8079], ["Nd", 0.1116, 0.2863, 0.5111], ["O", 0.3809, 0.4885, 0.4046], ["Nd", 0.9574, 0.9395, 0.6064], ["O", 0.9781, 0.1027, 0.6663], ["Ti", 0.4062, 0.5504, 0.7773], ["O", 0.0238, 0.1178, 0.3], ["O", 0.2849, 0.6678, 0.3872], ["Nd", 0.9285, 0.9534, 0.8403], ["O", 0.4442, 0.1172, 0.6085], ["Nd", 0.6698, 0.1756, 0.6296], ["Nd", 0.3694, 0.7655, 0.6972], ["Ti", 0.2614, 0.4971, 0.3579], ["O", 0.1906, 0.9944, 0.5508], ["Ti", 0.9749, 0.337, 0.4181], ["O", 0.5913, 0.3738, 0.4105], ["H", 0.7382, 0.4073, 0.2859], ["H", 0.3454, 0.2791, 0.2147], ["H", 0.9852, 0.4615, 0.3198], ["H", 0.0036, 0.5941, 0.2966], ["H", 0.3588, 0.7936, 0.909], ["H", 0.6866, 0.9586, 0.8659], ["H", 0.1093, 0.8761, 0.8838], ["H", 0.308, 0.0438, 0.9249]]}, "definitions": "The barrier for holes is the channel's valence edge less the insulator's, and that for electrons is the insulator's conduction edge less the channel's. By our own rule, the glass's valence edge passes over one filled level for every 20 anions, which in oxides usually puts it 0.2 to 0.7 eV under the highest, and with nitrogen can put it further. Its conduction edge passes over up to as many empty levels that are spread over fewer than ten atoms.", "run_times": ["r²SCAN and HSE06 on the channel in our DFT code, 2 runs (3 to 12 atoms): 24 to 45 s each on 16 vCPUs (AMD EPYC, Intel Xeon).", "melt, quench and vibrations of the glass with PET-MAD, 6 runs (99 atoms): 1,005 to 1,833 s each on 4 vCPUs (AMD EPYC, Intel Xeon).", "r²SCAN relaxation of the glass in our DFT code, 6 runs (99 atoms): 163 to 929 s each on 16 vCPUs (AMD EPYC, Intel Xeon).", "levels of the glass in our DFT code, once with HSE06 and twice with dielectric-dependent PBE0, 6 runs (99 atoms): 254 to 757 s each on 16 vCPUs (AMD EPYC, Intel Xeon).", "melt and quench of the film with PET-MAD, 16 runs (133 atoms): 672 to 4,160 s each on 4 vCPUs (AMD EPYC, Intel Xeon).", "relaxation of the sheet on the film with PET-MAD and D3, 16 runs (169 atoms): 341 to 634 s each on 4 vCPUs (AMD EPYC, Intel Xeon).", "r²SCAN+rVV10 relaxation of the stack in our DFT code, 16 runs (169 atoms): 128 to 305 s each on 16 vCPUs (AMD EPYC, Intel Xeon)."]}